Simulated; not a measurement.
{"formula": "Sc2GaTe", "space_group": "Cmcm", "property": "Bader charges", "method": {"name": "r²SCAN, with Bader's analysis of the density", "program": "our DFT code", "known_error": "In our tests on over 100 crystals, our DFT code's and VASP's mean charges of an element differed by 0.01 e in the median, and by about 0.3 e at most, in perchlorates, where our DFT code's match a calculation with all the electrons."}, "notes": ["A Bader charge is not an oxidation state: in a salt it's usually smaller, and in an alloy it also counts how the atoms share the space.", "Our own script averages the atoms' charges, and gives any maximum of the density on a bond between two like atoms of a non-metal or metalloid to those atoms.", "Electrons between the atoms, as in an electride, count as an atom's unless the density has a maximum there.", "The values leave out spin–orbit coupling."], "structure": {"cell": {"a": 4.094, "b": 22.299, "c": 3.96}, "sites": [["Sc", "4c", 0, 0.0596, 0.25], ["Sc", "4c", 0, 0.338, 0.25], ["Ga", "4c", 0, 0.4616, 0.25], ["Te", "4c", 0, 0.1918, 0.25]], "relaxed_in": "r²SCAN", "starting_structure": "a calculated one from the Alexandria database"}, "values": {"mean_charges_e": {"Sc": 1.49, "Ga": -1.58, "Te": -1.41}, "mean_basin_volumes_Å3": {"Sc": 12.7, "Ga": 27.9, "Te": 37.0}}, "ground_state": {"method": "r²SCAN", "program": "our DFT code", "energy_above_hull_meV_per_atom": 3, "magnetic_order": "none"}, "run_times": {"this_property": ["Our DFT code, r²SCAN single point with Bader charges (8 atoms, 528 k-points): 38 s on 4 vCPUs (AMD EPYC)."]}}